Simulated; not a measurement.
{"formula": "C12H11IN2O", "space_group": "P-1", "property": "relaxed structure and formation energy", "method": {"name": "r²SCAN+rVV10", "program": "dft", "known_error": "On molecular and organic crystals with hydrogen in our tests, none with a Hubbard U, it put 14 formation energies 0.1 eV per atom below their measured enthalpies, and made volumes 5% too small, on average. Its competing phases and elements may have used any of our builds. Put on one zero, their energies agreed within 0.13 meV per atom in nine of ten, but about one magnetic run in fifty ended in another state."}, "notes": ["The values with spin–orbit coupling rest on a further run, with no atom moved. All the others leave it out.", "The hull is built from a list of measured and predicted phases of these elements, in the same method. Most of those were relaxed by a learned potential and then loosely by DFT, which in a few left the potential's cell as it was.", "The formation energy leaves out zero-point energy, which matters with so much hydrogen.", "The cohesive energy is relative to free atoms, and not to free molecules.", "An organic compound can lie far above the hull and still keep, since its bonds change only over high barriers.", "The groups are judged by their atoms' distances, and leave out bonds to metals.", "A label such as C1 counts that element's sites, in the structure's order.", "The formation energy is relative to graphite, H₂ molecules, O₂ molecules, N₂ molecules and solid I₂.", "Our list of phases has no other structure of this formula, so none was compared.", "In a crystal of molecules, the gap in r²SCAN+rVV10 was typically 35 to 45% narrower than by G₀W₀ in our tests."], "values": {"formation_energy_eV_per_atom": -0.079, "energy_above_hull_meV_per_atom": 231, "cohesive_energy_eV_per_atom": 4.97, "band_gap_eV": 3.18, "gap_is_direct": false, "least_direct_gap_eV": 3.26, "density_g_per_cm3": 1.93, "volume_Å3_per_atom": 10.4, "magnetic_order": "none", "formation_energy_with_spin_orbit_eV_per_atom": -0.078, "band_gap_with_spin_orbit_eV": 3.17, "least_direct_gap_with_spin_orbit_eV": 3.26, "covalent_groups_of_non_metals_per_formula_unit": {"C12H11IN2O": 1}, "dimensions_of_bonding": 0, "is_polar": false, "nearest_neighbours_Å": {"C–H": 1.08, "C–O": 1.23, "C–N": 1.32, "C–C": 1.37, "C–I": 2.1}, "neighbours": {"C1, C6, C9, C10 and C11": "1 H at 1.08 Å and 2 C at 1.37 to 1.41 Å (C–C–C 118 to 121°)", "C2, C5 and C7": "1 N at 1.32 to 1.44 Å and 2 C at 1.37 to 1.49 Å", "C3 and C4": "3 H at 1.09 to 1.10 Å and 1 C at 1.49 Å", "C8": "2 C at 1.39 Å (122° apart) and 1 I at 2.10 Å", "C12": "1 O at 1.23 Å and 2 N at 1.36 and 1.42 Å", "H1, H2, H3, H4, H5, H6, H7, H8, H9, H10 and H11": "1 C at 1.08 to 1.10 Å", "O": "1 C at 1.23 Å", "N1": "3 C (1 at 1.36, 1 at 1.42 and 1 at 1.44 Å)", "N2": "2 C at 1.32 and 1.36 Å (120° apart)", "I": "1 C at 2.10 Å"}, "lowest_mixture_of_other_formulas": [{"formula": "C", "share_of_atoms": 0.426}, {"formula": "NH3·H2O", "space_group": "Pbca", "share_of_atoms": 0.259, "formation_energy_eV_per_atom": -0.675}, {"formula": "NH4I", "space_group": "P4/nmm", "share_of_atoms": 0.222, "formation_energy_eV_per_atom": -0.499, "structure_is_from": "the Materials Project"}, {"formula": "CH4", "space_group": "I-43m", "share_of_atoms": 0.093, "formation_energy_eV_per_atom": -0.258, "structure_is_from": "the Materials Project"}], "energy_above_that_mixture_meV_per_atom": 231}, "structure": {"cell": {"a": 7.099, "b": 7.24, "c": 11.892, "alpha": 75.07, "beta": 74.7, "gamma": 76.98}, "sites": [["C", "2i", 0.0326, 0.2499, 0.4146], ["C", "2i", 0.0546, 0.2336, 0.5281], ["C", "2i", 0.1177, 0.7672, 0.3686], ["C", "2i", 0.1754, 0.3009, 0.1944], ["C", "2i", 0.1986, 0.2695, 0.3196], ["C", "2i", 0.2526, 0.0319, 0.7433], ["C", "2i", 0.2749, 0.2046, 0.6607], ["C", "2i", 0.2838, 0.0159, 0.8561], ["C", "2i", 0.3345, 0.3552, 0.6875], ["C", "2i", 0.3431, 0.164, 0.8856], ["C", "2i", 0.3705, 0.3332, 0.7998], ["C", "2i", 0.4075, 0.2319, 0.4472], ["H", "2i", 0.0426, 0.4062, 0.1795], ["H", "2i", 0.1129, 0.7459, 0.5993], ["H", "2i", 0.1042, 0.9012, 0.3014], ["H", "2i", 0.1271, 0.6497, 0.3241], ["H", "2i", 0.2175, 0.9126, 0.718], ["H", "2i", 0.3071, 0.3472, 0.1317], ["H", "2i", 0.2532, 0.7511, 0.3992], ["H", "2i", 0.1569, 0.1658, 0.1763], ["H", "2i", 0.3558, 0.4871, 0.6209], ["H", "2i", 0.3679, 0.1489, 0.9737], ["H", "2i", 0.4199, 0.4495, 0.8203], ["O", "2i", 0.4276, 0.7895, 0.5314], ["N", "2i", 0.2397, 0.2259, 0.5441], ["N", "2i", 0.3772, 0.2647, 0.335], ["I", "2i", 0.2346, 0.7622, 0.9855]], "relaxed_in": "r²SCAN+rVV10", "before_relaxation": {"source": "a measured one from the Crystallography Open Database", "space_group": "P-1", "cell": {"a": 7.154, "b": 7.531, "c": 12.236, "alpha": 74.9, "beta": 73.73, "gamma": 79.9}, "sites": [["C", "2i", 0.0386, 0.2516, 0.4248], ["C", "2i", 0.0578, 0.2329, 0.5343], ["C", "2i", 0.1127, 0.7751, 0.3617], ["C", "2i", 0.1808, 0.306, 0.2084], ["C", "2i", 0.2015, 0.2709, 0.331], ["C", "2i", 0.2611, 0.0341, 0.7413], ["C", "2i", 0.2766, 0.2016, 0.6629], ["C", "2i", 0.286, 0.017, 0.8513], ["C", "2i", 0.3256, 0.3533, 0.6908], ["C", "2i", 0.3335, 0.1664, 0.8825], ["C", "2i", 0.3556, 0.3318, 0.8015], ["C", "2i", 0.4089, 0.2333, 0.4527], ["H", "2i", 0.0474, 0.3116, 0.2092], ["H", "2i", 0.081, 0.743, 0.588], ["H", "2i", 0.093, 0.888, 0.302], ["H", "2i", 0.102, 0.707, 0.33], ["H", "2i", 0.224, 0.93, 0.722], ["H", "2i", 0.2302, 0.4193, 0.1645], ["H", "2i", 0.23, 0.771, 0.385], ["H", "2i", 0.2544, 0.2076, 0.1733], ["H", "2i", 0.358, 0.459, 0.635], ["H", "2i", 0.365, 0.145, 0.963], ["H", "2i", 0.366, 0.449, 0.829], ["O", "2i", 0.4273, 0.7839, 0.529], ["N", "2i", 0.2437, 0.2243, 0.5485], ["N", "2i", 0.3814, 0.2656, 0.3434], ["I", "2i", 0.2406, 0.7688, 0.9765]]}}, "measured": ["The calculation began from the structure of COD 7052496 (George et al., New Journal of Chemistry, 2003, doi:10.1039/b207090a)."], "notes_on_the_results": {"notes": ["DFT reaches this structure both by itself and after a learned potential has taken the relaxation's first steps. No distortion of lower symmetry was looked for, except any that an order of spins or orbitals brings, so the crystal may be unstable against one.", "Its volume ends 8% smaller than in the measured structure from which it began. The calculation leaves out thermal and zero-point expansion.", "The strongest bonds, judged by their lengths, form separate C₁₂H₁₁ON₂I groups, and the shortest contact between those is H–H at 2.14 Å. Between atoms other than H it is C–O at 3.08 Å.", "No moments survive from a start with parallel spins.", "The band gap is indirect, from the zone-boundary point k = (0.5, 0, 0.5) to the zone-boundary point k = (0.5, 0.5, 0). The least direct gap lies at the zone-boundary point k = (0.5, 0.5, 0). Here k is in the reciprocal axes of the conventional cell."]}, "run_times": {"relaxation_and_ground_state": ["The learned potential PET-MAD, first guess at the structure, which DFT may not use (54 atoms): 31 s on 4 vCPUs (Intel Xeon).", "r²SCAN+rVV10 single point, 3 runs (54 atoms, 18 k-points): from 8 s to 16 s (spin-polarised) on 16 vCPUs (AMD EPYC), summing to 36 s.", "r²SCAN+rVV10 relaxation, 4 runs (54 atoms): from 12 s (24 k-points, 2 steps) to 57 s (18 k-points, 17 steps) on 16 vCPUs, summing to 2.2 min.", "r²SCAN+rVV10 single point with band energies, 3 runs (54 atoms, 24 k-points): from 10 s (bands at 15 k-points) to 28 s (bands at 104 k-points) on 16 vCPUs (AMD EPYC), summing to 58 s.", "r²SCAN+rVV10+SOC single point with band energies (54 atoms, 18 k-points, bands at 14 k-points): 24 s on 16 vCPUs (AMD EPYC).", "Together these used 68 vCPU-minutes."]}}